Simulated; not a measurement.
{"formula": "SrEuCu2Sn4", "space_group": "Amm2", "property": "electric field gradients and quadrupole couplings", "method": {"name": "r²SCAN", "program": "dft", "known_error": "In our tests on 74 crystals, none a known magnet or with a U, 83 quadrupole couplings lay typically 10% from the measured ones, but small ones can be far off, and in four salts with nearly degenerate d orbitals Fe's Mössbauer splittings were mostly 1.6 to 3 times too large."}, "notes": ["The gradients are for atoms at rest. Vzz is the tensor's principal value of largest size. A coupling is the size of eQVzz/h, for the isotope's tabulated quadrupole moment Q (Stone, IAEA, INDC(NDS)-0833, 2021). A site's number counts its element's sites in the structure's order.", "Spin–orbit coupling is left out, which can move the gradients at and beside Eu and Sn. In our tests it moved some heavy elements' by next to nothing, and Bi's in Bi₂Se₃ by over half.", "We haven't compared a gradient at Eu with measurement, so the known error doesn't cover it.", "The gradients are those of the magnetic state, whose order, uneven filling of the orbitals or slight distortion can give a site a gradient or an asymmetry that the structure's symmetry forbids. Where it makes a site's atoms differ, the largest is given. An NQR line leaves out the hyperfine field of that order, which would split it.", "The remaining notes are on the crystal's structure and ground state.", "r²SCAN puts Eu's filled 4f levels too high, which narrows the gap of a compound of divalent Eu or closes it, and its volume can be 5% too small.", "r²SCAN can choose the wrong magnetic order in a metal."], "caution": "Some of these results are doubtful; see the notes after them.", "values": {"sites": {"Sr": {"Vzz_1e21_V_per_m2": -1.91, "asymmetry": 0.89, "isotope": "87Sr", "quadrupole_coupling_size_MHz": 14.1, "highest_NQR_line_MHz": 2.19}, "Eu": {"Vzz_1e21_V_per_m2": 3.99, "asymmetry": 0.76, "isotope": "151Eu", "quadrupole_coupling_size_MHz": 87.2, "highest_NQR_line_MHz": 24.0}, "Cu1": {"Vzz_1e21_V_per_m2": -1.03, "asymmetry": 0.03, "Vzz_axis": "along c (towards a neighbouring Sn)", "isotope": "63Cu", "quadrupole_coupling_size_MHz": 5.45, "highest_NQR_line_MHz": 2.73}, "Cu2": {"Vzz_1e21_V_per_m2": -1.19, "asymmetry": 0.14, "Vzz_axis": "along c (towards a neighbouring Sn)", "isotope": "63Cu", "quadrupole_coupling_size_MHz": 6.33, "highest_NQR_line_MHz": 3.17}, "Sn1": {"Vzz_1e21_V_per_m2": -18.0, "asymmetry": 0.12}, "Sn2": {"Vzz_1e21_V_per_m2": 8.97, "asymmetry": 0.04}, "Sn3": {"Vzz_1e21_V_per_m2": 8.92, "asymmetry": 0.08}, "Sn4": {"Vzz_1e21_V_per_m2": -18.3, "asymmetry": 0.11}}}, "structure": {"cell": {"a": 4.526, "b": 4.559, "c": 19.323}, "sites": [["Sr", "2a", 0, 0, 0], ["Eu", "2b", 0.5, 0, 0.2161], ["Cu", "2a", 0, 0, 0.7827], ["Cu", "2b", 0.5, 0, 0.4321], ["Sn", "2a", 0, 0, 0.357], ["Sn", "2a", 0, 0, 0.652], ["Sn", "2b", 0.5, 0, 0.5653], ["Sn", "2b", 0.5, 0, 0.8562]], "relaxed_in": "r²SCAN", "starting_structure": "a calculated one from the Open Quantum Materials Database"}, "ground_state": {"method": "r²SCAN", "program": "dft", "energy_above_hull_meV_per_atom": 0, "magnetic_order": "antiferromagnetic"}, "notes_on_the_results": {"notes": ["At Cu1, a coarser mesh of k-points changes the gradient by 13%.", "At Cu2, a coarser mesh of k-points changes the gradient by 13%.", "By Löwdin's projections, Cu1's d orbitals hold 9.74 electrons, and dxy + dx²−y² − (dxz + dyz)/2 − dz² is −0.01, with z along the axis of Vzz; Cu2's d orbitals hold 9.75 electrons, and dxy + dx²−y² − (dxz + dyz)/2 − dz² is −0.01, with z along the axis of Vzz. These counts move charge from anions to cations, so they compare only between sites with like neighbours, and to about 0.03 electron. A positive imbalance makes Vzz more positive, but uneven p orbitals, which aren't counted, often outweigh it.", "At Sr, Eu, Sn1, Sn2, Sn3 and Sn4, a coarser mesh of k-points may change the gradient by up to a quarter, or by 0.04 × 10²¹ V/m² where it is small.", "Where the asymmetry is near 1, Vzz's sign and axis say little.", "The remaining notes are on the crystal's structure and ground state.", "Spin–orbit coupling takes the ground state's density of states at the Fermi level from 0.36 to 0.44 per eV per atom."]}, "run_times": {"this_property": ["r²SCAN single point with electric field gradients, 2 runs (16 atoms, spin-polarised): 61 s (240 k-points) and 2.2 min (605 k-points) on 16 vCPUs (AMD EPYC).", "r²SCAN single point (16 atoms, 288 k-points, spin-polarised): 86 s on 16 vCPUs (AMD EPYC).", "Together these used 75 vCPU-minutes."]}}